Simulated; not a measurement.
{"formula": "SrRh2", "space_group": "Fd-3m", "property": "relaxed structure and formation energy", "method": {"name": "r²SCAN", "program": "dft", "known_error": "On alloys and other crystals with few anions or none in our tests, it missed measured formation enthalpies by 0.05 eV per atom and volumes by 1.5% on average."}, "notes": ["A learned potential took the relaxation's first steps, and DFT finished it. No distortion of lower symmetry was looked for, except any that an order of spins or orbitals brings, so the crystal may be unstable against one.", "The hull is built from a list of measured and predicted phases of these elements, in the same method. Most of those were relaxed by a learned potential and then loosely by DFT, which in a few left the potential's cell as it was.", "In our tests the cohesive energies of 22 transition metals missed by 0.4 eV per atom on average, and a compound carries its elements' errors in proportion.", "The states at the Fermi level are averaged over about 0.1 eV.", "The formation energy is relative to fcc Sr (ferromagnetic in r²SCAN, unlike the real metal; the moments lower it by about 8 meV per atom) and fcc Rh.", "Our list of phases has no other structure of this formula, so none was compared."], "caution": "Some of these results are doubtful; see the notes after them.", "values": {"formation_energy_eV_per_atom": -0.278, "energy_above_hull_meV_per_atom": 0, "cohesive_energy_eV_per_atom": 4.5, "band_gap_eV": 0.0, "states_at_fermi_level_per_eV_per_atom": 0.78, "unenhanced_sommerfeld_coefficient_mJ_per_K2_per_mol_of_atoms": 1.84, "density_g_per_cm3": 8.56, "volume_Å3_per_atom": 18.98, "magnetic_order": "ferromagnetic", "kind_of_order_is_decided_in_this_method": true, "net_moment_μB_per_formula_unit": 0.52, "dimensions_of_bonding": 3, "is_polar": false, "nearest_neighbours_Å": {"Rh–Rh": 2.72, "Sr–Rh": 3.19}, "neighbours": {"Sr": "12 Rh at 3.19 Å and 4 Sr at 3.33 Å", "Rh": "6 Rh at 2.72 Å and 6 Sr at 3.19 Å [icosahedron]"}, "lowest_mixture_of_other_formulas": [{"formula": "Sr2Rh3", "space_group": "Cmce", "share_of_atoms": 0.556, "formation_energy_eV_per_atom": -0.255, "structure_is_from": "OQMD"}, {"formula": "SrRh3", "space_group": "R-3m", "share_of_atoms": 0.444, "formation_energy_eV_per_atom": -0.177, "structure_is_from": "Alexandria"}], "energy_above_that_mixture_meV_per_atom": -57}, "measured": ["Measured at an unlisted temperature: a = 7.695 Å (Heumann and Kniepmeyer, Zeitschrift für anorganische und allgemeine Chemie 290, 191, 1957; COD 1523824). That cell was probably taken from older work in kX units, and so may be 0.2% too short. The relaxed volume is the same.", "The measured Debye temperature is 250 K, by heat capacity, on a polycrystal (Gutowska et al., arXiv:2108.03692, 2021).", "The measured electron–phonon coupling is 0.71, by McMillan's formula (quoted by Talantsev, arXiv:2212.02396, 2022).", "The measured superconducting critical temperature is 5.41 K, by heat capacity, on a polycrystal (Gutowska et al., arXiv:2108.03692, 2021).", "The measured Sommerfeld coefficient is 27.3 mJ/K² per mole of formula units, by heat capacity, on a polycrystal (Gutowska et al., arXiv:2108.03692, 2021).", "Measured: Sommerfeld coefficient 9.1 mJ/(K² mol of atoms) (by heat capacity, on a polycrystal).", "Measured: band gap 0 eV (C15, a metal, no gap).", "Measured: density 8.605 g/cm³ (Cu2Mg type (C15))."], "structure": {"origin_choice": 2, "cell": {"a": 7.694}, "sites": [["Sr", "8a", 0.125, 0.125, 0.125], ["Rh", "16d", 0.5, 0.5, 0.5]], "relaxed_in": "r²SCAN", "before_relaxation": {"source": "a measured one from the Crystallography Open Database", "space_group": "Fd-3m", "origin_choice": 2, "cell": {"a": 7.695}, "sites": [["Sr", "8a", 0.125, 0.125, 0.125], ["Rh", "16d", 0.5, 0.5, 0.5]]}}, "notes_on_the_results": {"notes": ["The relaxed crystal is itself among the listed phases, one from the Materials Project, and the Materials Project or the COD lists a sample in its space group.", "DFT often gives a metal weak moments that the real one lacks, so this one's may not be real."]}, "run_times": {"relaxation_and_ground_state": ["The learned potential PET-MAD, first guess at the structure, which DFT may not use (6 atoms): 11 s on 4 vCPUs (AMD EPYC).", "r²SCAN single point, 11 runs: from 2 s (6 atoms, 7×7×7 k-mesh, light settings) to 51 s (12 atoms, 216 k-points, spin-polarised, light settings) on 4 vCPUs, summing to 3.3 min.", "r²SCAN single point (12 atoms, 256 k-points, spin-polarised, light settings): 52 s on 16 vCPUs (Intel Xeon).", "r²SCAN relaxation (6 atoms, 7×7×7 k-mesh, spin-polarised, 4 steps): 26 s on 4 vCPUs (AMD EPYC).", "r²SCAN single point with band energies (6 atoms, 9×9×9 k-mesh, bands at 72 k-points, spin-polarised): 20 s on 4 vCPUs (AMD EPYC).", "Together these used 31 vCPU-minutes."]}}